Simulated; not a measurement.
{"formula": "NiTi3Sn2(PO4)6", "space_group": "R3", "property": "band gap", "method": {"name": "HSE06, without phonons or spin–orbit coupling, but for the values that name the coupling", "program": "dft", "known_error": "In our tests on 44 magnetic insulators of 3d metals, HSE06 missed the measured gap, mostly an edge of absorption, by 0.7 eV on average, and was usually too wide."}, "notes": ["Excitations within a partly filled d shell can absorb light far below this gap.", "That is with the moments along c, and is only an estimate, since a magnet's band edges may be other states in the two methods.", "Coordinates of k are in the reciprocal axes of the conventional cell.", "The remaining notes are on the crystal's structure and ground state.", "r²SCAN+U can choose the wrong magnetic order, or give one to a crystal that really has none."], "caution": "The crystal's structure or ground state is in some doubt; see the notes after the results.", "structure": {"cell": {"a": 8.331, "c": 23.293}, "sites": [["Ni", "3a", 0, 0, 0.0078], ["Ti", "3a", 0, 0, 0.1949], ["Ti", "3a", 0, 0, 0.4967], ["Ti", "3a", 0, 0, 0.7035], ["Sn", "3a", 0, 0, 0.3338], ["Sn", "3a", 0, 0, 0.877], ["P", "9b", 0.0036, 0.29, 0.0984], ["P", "9b", 0.0523, 0.6715, 0.2675], ["O", "9b", -0.006, 0.8069, 0.5449], ["O", "9b", 0.0644, 0.213, 0.7492], ["O", "9b", -0.0112, 0.8181, 0.2607], ["O", "9b", 0.0887, 0.235, 0.051], ["O", "9b", 0.1788, 0.7281, 0.3195], ["O", "9b", 0.1619, 0.4619, 0.8211], ["O", "9b", 0.1345, 0.4921, 0.1155], ["O", "9b", 0.1883, 0.733, 0.6088]], "relaxed_in": "r²SCAN+U (U = 2.4 eV on Ni and 1.4 eV on Ti)", "starting_structure": "a calculated one from the Materials Project"}, "values": {"band_gap_eV": 3.93, "gap_type": "direct", "valence_top_at": "zone-boundary point k = (0, 0.5, 1)", "conduction_bottom_at": "zone-boundary point k = (0, 0.5, 1)", "least_direct_gap_eV": 3.93, "band_gap_with_spin_orbit_eV": 3.92, "sizes_of_the_largest_moments_within_atomic_spheres_μB": {"Ni": 1.73}}, "ground_state": {"method": "r²SCAN+U", "program": "dft", "energy_above_hull_meV_per_atom": 4, "band_gap_eV": 3.06, "band_gap_with_spin_orbit_eV": 3.05, "magnetic_order": "ferromagnetic", "kind_of_order_is_decided_in_this_method": false}, "notes_on_the_results": {"notes": ["Both edges belong to the minority spin.", "The gap with spin–orbit coupling is HSE06's, less the 0.01 eV that the coupling takes from the gap in r²SCAN+U on this structure.", "The remaining notes are on the crystal's structure and ground state.", "The crystal's relaxation moved far from the starting structure.", "The lowest calculated mixture of competing phases rests on the fitted energy of Ni, with which that metal's compounds are usually off by 0.1 eV for each of its atoms, and seldom by over 0.3. Alloys and other metal-rich compounds of Ni are left out in r²SCAN+U, and one of them might lower the mixture.", "The magnetic order is undecided, since the lowest states are too close to rank with confidence. The spins lie 8.3 Å or more apart and hardly couple, so they would be paramagnetic at all but the lowest temperatures."]}, "run_times": {"this_property": ["HSE06 single point with band energies (36 atoms, 16 k-points, bands at 4 k-points, spin-polarised): 2.4 min on 16 vCPUs (AMD EPYC)."]}}